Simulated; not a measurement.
{"formula": "Sr2ZnSi2", "space_group": "C2/m", "property": "plasma frequency and Fermi velocity", "method": {"name": "r²SCAN", "program": "The DFT code and BoltzTraP2 26.3.1", "known_error": "In our tests on 28 metals, its plasma frequencies missed the measured ones by 13% in the median and were mostly too high, most of all in the magnets Fe and FeSn, at 1.7 and 2.6 times the measured."}, "notes": ["BoltzTraP2 interpolated the bands from 713 irreducible k-points. The sums over the Fermi surface are at 300 K, without spin–orbit coupling. The plasma frequency is Drude's, unscreened. All electrons are taken to have one mean free path λ, which isn't calculated. Correlations that make electrons heavier are left out.", "These are the figures of the magnetic order that is given, and can change much with that order."], "caution": "The crystal's structure or ground state is in some doubt; see the notes after the results.", "structure": {"cell": {"a": 11.661, "b": 4.39, "c": 10.982, "beta": 115.15}, "sites": [["Sr", "4i", 0.108, 0, 0.4052], ["Sr", "4i", 0.2837, 0, 0.8483], ["Zn", "4i", 0.447, 0, 0.1859], ["Si", "4i", 0.0349, 0, 0.9131], ["Si", "4i", 0.402, 0, 0.3928]], "relaxed_in": "r²SCAN", "starting_structure": "a calculated one from the Alexandria database"}, "values": {"plasma_frequency_eV": 1.97, "rms_fermi_velocity_1e5_m_per_s": 3.52, "resistivity_times_mean_free_path_1e-16_ohm_m2": 52.3, "lowest_plasma_frequency_eV": 1.17, "highest_plasma_frequency_eV": 2.86, "resistivity_times_mean_free_path_along_best_axis_1e-16_ohm_m2": 29.0, "resistivity_times_mean_free_path_along_worst_axis_1e-16_ohm_m2": 105, "spin_polarisation_of_current_percent": 28}, "ground_state": {"method": "r²SCAN", "program": "dft", "energy_above_hull_meV_per_atom": 70, "magnetic_order": "ferromagnetic"}, "notes_on_the_results": {"notes": ["The plasma frequency is 2.86 eV along b, 1.47 at 9° from [10−1] and 1.17 at 5° from [101], with a root mean square of 1.97.", "The resistivity times λ is 29.0 × 10⁻¹⁶ Ω m² along b, 74.7 at 7° from [10−1] and 105 at 3° from [101], with a harmonic mean of 52.3.", "The mean plasma frequency is 1.58 eV for the majority spin and 1.19 eV for the minority spin, which add in squares. In these sums the two spins have 0.26 and 0.04 states per eV and atom, with root-mean-square velocities of 3.03 and 5.80 × 10⁵ m/s. With one relaxation time, the current's spin polarisation is 28%, in favour of the majority spin.", "The remaining notes are on the crystal's structure and ground state.", "DFT often gives a metal weak moments that the real one lacks, so this one's may not be real."]}, "run_times": {"this_property": ["r²SCAN single point with band energies, 5 runs (10 atoms, 400 k-points, spin-polarised): from 24 s (bands at 112 k-points) to 36 s (bands at 713 k-points) on 16 vCPUs (AMD EPYC), summing to 2.4 min.", "BoltzTraP2, band interpolation and Boltzmann transport, 3 runs (10 atoms, 8 bands): from 4 s (112 irreducible k-points) to 5 s (713 irreducible k-points) on 4 vCPUs (Intel Xeon), summing to 13 s.", "Together these used 39 vCPU-minutes."]}}